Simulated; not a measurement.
{"formula": "CsIn3F10", "space_group": "Pmma", "property": "dielectric response", "method": {"name": "r²SCAN perturbation theory, at 0 K", "program": "dft", "known_error": "In our tests against measurements, in r²SCAN, electronic permittivities of main-group and closed-shell compounds were typically 4% too high (65 crystals)."}, "notes": ["The indices and the reflectance, at normal incidence, hold well below the gap and above the vibrations, and the polarisability is by Clausius and Mossotti's relation. A single permittivity is a mean over directions, and the single index and the reflectance follow from the mean electronic permittivity. The principal indices are listed lowest first, and the birefringence is their spread.", "Tensors have x along a and y in the plane of a and b, and a Born tensor is that of the atom at its site's listed position, with a row for each direction of the field. An element's sites are numbered in the structure's order.", "The listed frequencies are harmonic, at Γ and transverse, with each degenerate set given once. Stability away from Γ wasn't calculated.", "The remaining notes are on the crystal's structure and ground state.", "The gap of a halide in r²SCAN is typically 25 to 35% too narrow, by our tests."], "caution": "Some of these results are doubtful; see the notes after them.", "values": {"static_permittivity": null, "electronic_permittivity": 2.33, "ionic_permittivity": null, "refractive_index": 1.52, "principal_refractive_indices": [1.515, 1.524, 1.536], "birefringence": 0.02, "reflectance_below_the_gap": 0.043, "electronic_polarisability_Å3_per_formula_unit": 15.8, "static_permittivity_tensor": null, "electronic_permittivity_tensor": [[2.3, 0, 0], [0, 2.36, 0], [0, 0, 2.32]], "born_charges_e": [{"site": "Cs", "mean": 1.35, "tensor": [[1.34, 0, 0], [0, 1.21, 0], [0, 0, 1.48]]}, {"site": "In1", "mean": 3.27, "tensor": [[3.25, 0, 0.19], [0, 3.29, 0], [-0.2, 0, 3.26]]}, {"site": "In2", "mean": 3.39, "tensor": [[3.21, 0, -0.18], [0, 3.57, 0], [0.07, 0, 3.38]]}, {"site": "F1", "mean": -1.11, "tensor": [[-0.65, 0, 0.02], [0, -1.87, 0], [-0.01, 0, -0.81]]}, {"site": "F2", "mean": -1.13, "tensor": [[-1.88, 0, 0], [0, -0.76, 0], [0, 0, -0.74]]}, {"site": "F3", "mean": -1.15, "tensor": [[-0.84, 0, -0.03], [0, -1.45, 0], [-0.07, 0, -1.16]]}, {"site": "F4", "mean": -1.14, "tensor": [[-1.87, 0, 0], [0, -0.75, -0.05], [0, -0.04, -0.81]]}, {"site": "F5", "mean": -1.14, "tensor": [[-0.76, 0.04, -0.05], [0.06, -1.16, -0.38], [-0.02, -0.4, -1.5]]}], "infrared_active_frequencies_cm-1": [10, 42, 47, 61, 63, 78, 83, 92, 97, 102, 112, 128, 139, 146, 150, 157, 181, 184, 193, 204, 215, 226, 249, 269, 276, 299, 304, 313, 332, 340, 386, 472, 476, 483, 493, 515, 561], "permittivity_that_each_adds": null, "other_optical_frequencies_cm-1": [37, 54, 61, 72, 72, 81, 110, 111, 112, 121, 126, 128, 142, 146, 154, 156, 160, 164, 184, 195, 233, 236, 251, 252, 257, 266, 277, 280, 297, 298, 299, 357, 397, 449, 456, 458, 459, 462, 482, 513, 532, 541, 565, 582], "highest_polar_longitudinal_frequency_cm-1": 591}, "structure": {"cell": {"a": 8.142, "b": 7.778, "c": 6.822}, "sites": [["Cs", "2e", 0.25, 0, 0.0219], ["In", "2b", 0, 0.5, 0], ["In", "4h", 0, 0.2302, 0.5], ["F", "2d", 0, 0.5, 0.5], ["F", "2f", 0.25, 0.5, 0.075], ["F", "4i", 0.0286, 0, 0.6737], ["F", "4k", 0.25, 0.2207, 0.4334], ["F", "8l", 0.0445, 0.3023, 0.8032]], "relaxed_in": "r²SCAN", "starting_structure": "a calculated one from the Materials Cloud three-dimensional crystals database, as copied in the data set Massive Atomic Diversity"}, "ground_state": {"method": "r²SCAN", "program": "dft", "energy_above_hull_meV_per_atom": 0, "magnetic_order": "none"}, "notes_on_the_results": {"notes": ["The static permittivity is too unsure to count as a result. A polar vibration, at 10 cm⁻¹, is too near zero to tell whether the crystal would distort, since for such a vibration a real frequency under 24 cm⁻¹ can't be told from an imaginary one. As calculated, the static permittivity would be 11.3 along a, 8.48 along b and 8.80 along c, with a mean of 9.53. The polar vibrations' mean frequency, weighted by what each adds and taken over inverse squares, is only roughly 20 cm⁻¹.", "The lowest optical vibration's kinetic energy is 58% F and 34% In, and the highest one's 98% F.", "The structure's symmetry forbids piezoelectricity."]}, "run_times": {"this_property": ["r²SCAN DFPT Γ-point phonons, permittivity and Born charges with their ground state (28 atoms, 24 k-points, further k-points of its own for the field's response): 66 s on 16 vCPUs (AMD EPYC)."]}}